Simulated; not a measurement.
{"formula": "K2Ti6O13", "space_group": "C2/m", "property": "surface energy and band edges", "of": {"face": "(2 0 -1)", "termination": "K (out of KO), with O at 0.53 Å, O (out of KO) at 2.04 Å and Ti at 2.26 Å beneath it as cut"}, "method": {"name": "r²SCAN on a slab, with HSE06 for the band edges that are marked so", "program": "dft", "known_error": "In our tests on ten faces, ionisation energies were on average 0.4 eV off in HSE06 and 0.8 in r²SCAN, and up to 1.1 and 1.7 too low (MgO), and seven faces' affinities 0.3 and 0.4 eV off on average, and up to 0.9 and 1.2; the surface energy is untested."}, "notes": ["The cut isn't flat, but goes round some atoms.", "The cut breaks 19.3 K–O (2.68 to 3.10 Å) and 4.8 Ti–O (1.96 Å) bonds per nm², for the two new faces together.", "The slab is bare and stoichiometric. A learned potential (PET-OMat) chose its cut and starting positions, from which r²SCAN relaxed it, with its middle held. A reconstruction may have been missed.", "The remaining notes are on the crystal's structure and ground state.", "In a wide-gap oxide of Ti, V, Nb, Ta, Mo or W, the gap in r²SCAN is typically 0 to 15% below the measured edge of absorption, by our tests."], "structure": {"cell": {"a": 15.625, "b": 3.787, "c": 9.138, "beta": 99.81}, "sites": [["K", "4i", 0.4545, 0, 0.2448], ["Ti", "4i", 0.1146, 0, 0.0965], ["Ti", "4i", 0.1709, 0, 0.4376], ["Ti", "4i", 0.2319, 0, 0.7761], ["O", "2a", 0, 0, 0], ["O", "4i", 0.0779, 0, 0.2908], ["O", "4i", 0.1346, 0, 0.6159], ["O", "4i", 0.1669, 0, 0.9157], ["O", "4i", 0.2392, 0, 0.2406], ["O", "4i", 0.2965, 0, 0.5716], ["O", "4i", 0.3581, 0, 0.887]], "relaxed_in": "r²SCAN", "starting_structure": "a measured one from the Crystallography Open Database", "slab": {"atoms": 63, "thickness_A": 19.2, "surface_cell": {"a": 3.79, "b": 11.13, "gamma": 80.2}}}, "values": {"surface_energy_J_per_m2": 0.77, "ionisation_energy_eV": 5.16, "electron_affinity_eV": 1.88, "ionisation_energy_hse06_eV": 5.94, "electron_affinity_hse06_eV": 1.45, "gap_at_face_eV": 3.29, "tensile_surface_stress_averaged_over_directions_N_per_m": 0.5, "outer_atoms_move_out_from_slab_middle_A": {"K": -0.14}}, "ground_state": {"method": "r²SCAN", "program": "dft", "energy_above_hull_meV_per_atom": 0, "magnetic_order": "none"}, "run_times": {"this_property": ["The learned potential PET-OMat, first guess at the structure, which DFT may not use (21 atoms): 12 s on 4 vCPUs (AMD EPYC).", "The learned potential PET-OMat, screening and relaxations of candidate slabs, 3 runs (at most 128 atoms): from 1.8 min (1 face) to 16 min (17 faces) on 16 vCPUs, summing to 20 min.", "r²SCAN relaxation in a fixed cell, 6 runs (cell with vacuum): from 30 s (84 atoms, 6 k-points, 6 steps) to 1.8 min (189 atoms, 4 k-points, 8 steps) on 16 vCPUs (AMD EPYC), summing to 5.3 min.", "r²SCAN single point, 6 runs: from 19 s (21 atoms, 48 k-points) to 94 s (126 atoms, 6 k-points, cell with vacuum) on 4 vCPUs, summing to 4.2 min.", "r²SCAN single point, 6 runs (cell with vacuum): from 19 s (126 atoms, 2 k-points) to 83 s (189 atoms, 6 k-points) on 16 vCPUs (AMD EPYC), summing to 4.2 min.", "r²SCAN single point with band energies, 3 runs (cell with vacuum): from 55 s (63 atoms, 12 k-points, bands at 24 k-points) to 2.1 min (189 atoms, 6 k-points, bands at 14 k-points) on 16 vCPUs, summing to 5.0 min.", "r²SCAN single point with band energies, 2 runs (21 atoms, bands at 1 k-point): 9 s (25 k-points) and 12 s (36 k-points) on 4 vCPUs (AMD EPYC).", "HSE06 single point with band energies (21 atoms, 25 k-points, bands at 5 k-points): 14 s on 16 vCPUs (AMD EPYC).", "HSE06 single point, 3 runs (cell with vacuum): from 87 s (42 atoms, 8 k-points) to 2.0 min (126 atoms, 2 k-points) on 16 vCPUs (AMD EPYC), summing to 5.4 min.", "Together these used 11 vCPU-hours.", "These runs were for 3 cuts of its faces together."]}}